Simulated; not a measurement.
{"formula": "GdBiO2Br2", "space_group": "P4mm", "property": "relaxed structure and formation energy", "method": {"name": "r²SCAN+rVV10", "program": "dft", "known_error": "On layered crystals in our tests, it missed measured formation enthalpies by 0.08 eV per atom and volumes by 1.9% on average. Its competing phases and elements may have used any of our builds. Put on one zero, their energies agreed within 0.13 meV per atom in nine of ten, but about one magnetic run in fifty ended in another state."}, "notes": ["A learned potential took the relaxation's first steps, and DFT finished it. No distortion of lower symmetry was looked for, except any that an order of spins or orbitals brings, so the crystal may be unstable against one.", "The values with spin–orbit coupling rest on a further run, with no atom moved and the spins started along c. All the others leave it out. In our tests on four compounds of Pb, formation energies lay 0.12 eV per atom below measured enthalpies on average without the coupling, and 0.03 below with it.", "The hull is built from a list of measured and predicted phases of these elements, in the same method. Most of those were relaxed by a learned potential and then loosely by DFT, which in a few left the potential's cell as it was.", "Without spin–orbit coupling, which lowers free atoms of Tl, Pb, Bi and Po, the cohesive energy is too high.", "A label such as Br1 counts that element's sites, in the structure's order.", "Our list of phases has no other structure of this formula, so none was compared.", "Its gap is called direct or indirect in the zone of the magnetic cell, which is twice as large as the crystal's primitive cell and folds its bands.", "Without spin–orbit coupling, a wide gap in r²SCAN+rVV10 of an oxide of Bi is typically within about 10% of the measured edge of absorption.", "With spin–orbit coupling a gap in r²SCAN+rVV10 is usually too narrow, so it needn't be nearer the real one than the gap without.", "r²SCAN+rVV10 can choose the wrong magnetic order, or give one to a crystal that really has none."], "caution": "Some of these results are doubtful; see the notes after them.", "values": {"formation_energy_eV_per_atom": -2.251, "energy_above_hull_meV_per_atom": 3, "cohesive_energy_eV_per_atom": 4.83, "band_gap_eV": 2.8, "gap_is_direct": false, "least_direct_gap_eV": 3.1, "density_g_per_cm3": 7.57, "volume_Å3_per_atom": 20.4, "magnetic_order": "antiferromagnetic", "kind_of_order_is_decided_in_this_method": true, "net_moment_μB_per_formula_unit": 0.0, "formation_energy_with_spin_orbit_eV_per_atom": -2.171, "band_gap_with_spin_orbit_eV": 2.38, "dimensions_of_bonding": 2, "is_polar": true, "nearest_neighbours_Å": {"Gd–O": 2.28, "Bi–O": 2.3, "Gd–Br": 3.14, "Bi–Br": 3.21}, "neighbours": {"Gd": "4 O at 2.28 Å, 6 Br (4 at 3.14, 1 at 3.99 and 1 at 4.03 Å), 4 Bi at 3.66 Å and 4 Gd at 3.91 Å", "Bi": "4 O at 2.30 Å and 4 Br at 3.21 Å", "O": "2 Gd at 2.28 Å and 2 Bi at 2.30 Å", "Br1": "4 Bi at 3.21 Å and 2 Gd at 3.99 and 4.03 Å", "Br2": "4 Gd at 3.14 Å"}, "shortest_distances_of_other_pairs_Å": {"Bi–Bi": 3.91}, "lowest_mixture_of_other_formulas": [{"formula": "BiOBr", "space_group": "P4/nmm", "share_of_atoms": 0.5, "formation_energy_eV_per_atom": -1.293, "structure_is_from": "the Materials Project"}, {"formula": "GdOBr", "space_group": "P4/nmm", "share_of_atoms": 0.5, "formation_energy_eV_per_atom": -3.216, "structure_is_from": "the Materials Project"}], "energy_above_that_mixture_meV_per_atom": 3}, "structure": {"cell": {"a": 3.905, "c": 8.024}, "sites": [["Gd", "1a", 0, 0, 0], ["Bi", "1b", 0.5, 0.5, 0.3], ["O", "2c", 0.5, 0, 0.1478], ["Br", "1a", 0, 0, 0.5027], ["Br", "1b", 0.5, 0.5, 0.8128]], "relaxed_in": "r²SCAN+rVV10", "before_relaxation": {"source": "a calculated one, made by putting other elements into a structure from the Materials Project or the Crystallography Open Database and relaxing it with the learned potential PET-OMat", "space_group": "P4mm", "cell": {"a": 3.928, "c": 9.206}, "sites": [["Gd", "1a", 0, 0, 0], ["Bi", "1b", 0.5, 0.5, 0.2648], ["O", "2c", 0.5, 0, 0.1273], ["Br", "1a", 0, 0, 0.4449], ["Br", "1b", 0.5, 0.5, 0.8225]]}}, "notes_on_the_results": {"notes": ["The crystal's relaxation moved far from the starting structure.", "Through its 4 O and 6 Br, Gd shares faces with 4 Gd and 4 Bi, and corners with 6 Gd and 4 Bi. Through its 4 O and 4 Br, Bi shares faces with 4 Gd and 4 Bi, and corners with 4 Gd and 4 Bi.", "The strongest bonds, judged by their lengths, form layers, and the shortest contact between those is Br–Br at 3.72 Å.", "The formation energy is relative to ferromagnetic hcp Gd, rhombohedral Bi, O₂ molecules and solid Br₂."]}, "run_times": {"relaxation_and_ground_state": ["r²SCAN+rVV10 single point, 12 runs (spin-polarised): from 10 s (6 atoms, 64 k-points, light settings) to 20 s (12 atoms, 64 k-points, light settings) on 4 vCPUs, summing to 2.8 min.", "r²SCAN+rVV10 relaxation, 2 runs (6 atoms, spin-polarised): 21 s (72 k-points, 8 steps) and 34 s (64 k-points, 5 steps) on 4 vCPUs.", "r²SCAN+rVV10 relaxation, 3 runs (spin-polarised): from 13 s (6 atoms, 300 k-points, 5 steps) to 27 s (6 atoms, 294 k-points, 5 steps) on 16 vCPUs, summing to 54 s.", "r²SCAN+rVV10 single point with band energies, 2 runs (12 atoms, 150 k-points, spin-polarised): 8 s (bands at 18 k-points) and 19 s (bands at 46 k-points) on 16 vCPUs.", "r²SCAN+rVV10 single point with band energies (12 atoms, 36 k-points, bands at 12 k-points, spin-polarised): 25 s on 4 vCPUs (Intel Xeon).", "r²SCAN+rVV10+SOC single point with band energies, 2 runs (12 atoms, 36 k-points): 12 s (with a search for the band edges over many further k-points) and 14 s (bands at 12 k-points) on 16 vCPUs.", "Together these used 45 vCPU-minutes."]}}